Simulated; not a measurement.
{"formula": "Y3IrTe2", "space_group": "Immm", "property": "band gap", "method": {"name": "HSE06, without phonons or spin–orbit coupling", "program": "dft", "known_error": "In our tests HSE06 left no gap in two magnets that are measured to have one of about 1 eV or more."}, "notes": ["The calculation keeps the crystal's symmetry, so it could miss a gap that needs orbitals or charges to order, or atoms to pair."], "caution": "The crystal's structure or ground state is in some doubt; see the notes after the results.", "values": {"band_gap_eV": 0.0, "sizes_of_the_largest_moments_within_atomic_spheres_μB": {"Y": 0.15}}, "structure": {"cell": {"a": 4.123, "b": 6.052, "c": 13.199}, "sites": [["Y", "2a", 0, 0, 0], ["Y", "4i", 0, 0, 0.3648], ["Ir", "2d", 0.5, 0, 0.5], ["Te", "4j", 0.5, 0, 0.1786]], "relaxed_in": "r²SCAN+rVV10", "starting_structure": "a calculated one from the Alexandria database"}, "ground_state": {"method": "r²SCAN+rVV10", "program": "dft", "energy_above_hull_meV_per_atom": 91, "band_gap_eV": 0.0, "band_gap_with_spin_orbit_eV": 0.0, "magnetic_order": "ferromagnetic", "kind_of_order_is_decided_in_this_method": false}, "notes_on_the_results": {"notes": ["Neither spin has a gap at the Fermi level in HSE06.", "The remaining notes are on the crystal's structure and ground state.", "The magnetic order is undecided, since the lowest states are too close to rank with confidence. DFT often gives a metal weak moments that the real one lacks, so this one's may not be real."]}, "run_times": {"this_property": ["HSE06 single point with band energies (6 atoms, 135 k-points, bands at 10 k-points, spin-polarised): 2.0 min on 16 vCPUs (Intel Xeon).", "PBEsol+U single point (6 atoms, 16 k-points, spin-polarised): 7 s on 4 vCPUs (Intel Xeon).", "HSE06 single point (6 atoms, 135 k-points, spin-polarised): 64 s on 16 vCPUs (Intel Xeon).", "Together these used 50 vCPU-minutes."]}}